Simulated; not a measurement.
{"formula": "C11H11N3O7", "space_group": "P-1", "property": "band gap", "method": {"name": "HSE06, without phonons or spin–orbit coupling, but for the values that name the coupling", "program": "dft", "known_error": ""}, "notes": ["Coordinates of k are in the reciprocal axes of the conventional cell."], "structure": {"cell": {"a": 4.883, "b": 9.974, "c": 12.72, "alpha": 93.43, "beta": 101.84, "gamma": 95.11}, "sites": [["C", "2i", 0.06, 0.2709, 0.3675], ["C", "2i", 0.121, 0.728, 0.5513], ["C", "2i", 0.0984, 0.3172, 0.7809], ["C", "2i", 0.1583, 0.052, 0.8828], ["C", "2i", 0.1888, 0.1557, 0.3473], ["C", "2i", 0.251, 0.3772, 0.2429], ["C", "2i", 0.2421, 0.204, 0.7424], ["C", "2i", 0.2705, 0.0868, 0.7881], ["C", "2i", 0.2815, 0.3967, 0.8785], ["C", "2i", 0.3723, 0.2605, 0.2199], ["C", "2i", 0.3919, 0.232, 0.6536], ["H", "2i", 0.0965, 0.7184, 0.1956], ["H", "2i", 0.0502, 0.388, 0.7189], ["H", "2i", 0.1164, 0.9095, 0.9735], ["H", "2i", 0.165, 0.0678, 0.3921], ["H", "2i", 0.218, 0.5378, 0.5821], ["H", "2i", 0.2808, 0.4671, 0.2012], ["H", "2i", 0.2855, 0.5425, 0.985], ["H", "2i", 0.3682, 0.6141, 0.4821], ["H", "2i", 0.363, 0.8438, 0.4324], ["H", "2i", 0.3885, 0.0122, 0.7569], ["H", "2i", 0.4965, 0.2559, 0.1582], ["O", "2i", 0.0344, 0.1287, 0.932], ["O", "2i", 0.1484, 0.8296, 0.5005], ["O", "2i", 0.157, 0.4919, 0.9187], ["O", "2i", 0.2068, 0.9297, 0.9106], ["O", "2i", 0.4086, 0.3454, 0.62], ["O", "2i", 0.491, 0.87, 0.3803], ["O", "2i", 0.4744, 0.6254, 0.0851], ["N", "2i", 0.0915, 0.382, 0.3158], ["N", "2i", 0.2455, 0.6172, 0.538], ["N", "2i", 0.3428, 0.1503, 0.2722]], "relaxed_in": "r²SCAN+rVV10", "starting_structure": "a measured one from the Crystallography Open Database"}, "values": {"band_gap_eV": 3.87, "gap_type": "direct", "valence_top_at": "zone-boundary point k = (0, 0, 0.5)", "conduction_bottom_at": "zone-boundary point k = (0, 0, 0.5)", "least_direct_gap_eV": 3.87, "band_gap_with_spin_orbit_eV": 3.87}, "ground_state": {"method": "r²SCAN+rVV10", "program": "dft", "energy_above_hull_meV_per_atom": 204, "band_gap_eV": 2.67, "magnetic_order": "none"}, "notes_on_the_results": {"notes": ["Spin–orbit coupling doesn't change the gap in r²SCAN on this structure, and so is taken not to change HSE06's.", "The remaining notes are on the crystal's structure and ground state.", "Its volume ends 7% smaller than in the measured structure from which it began. The calculation leaves out thermal and zero-point expansion."]}, "run_times": {"this_property": ["HSE06 single point with band energies (64 atoms, 20 k-points, bands at 7 k-points): 42 s on 32 vCPUs (Intel Xeon).", "r²SCAN single point, 2 runs (64 atoms): 6 s (20 k-points) and 34 s (80 k-points) on 16 vCPUs.", "r²SCAN single point with band energies, 2 runs (64 atoms, 20 k-points): 8 s (bands at 22 k-points) and 37 s (bands at 74 k-points) on 16 vCPUs.", "r²SCAN+SOC single point with band energies (64 atoms, 20 k-points, with a search for the band edges over many further k-points): 44 s on 16 vCPUs (Intel Xeon).", "Together these used 57 vCPU-minutes.", "Of these, the runs added for a study of the band edges with spin–orbit coupling (methods run: r²SCAN, r²SCAN+SOC) used 34 vCPU-minutes.", "A calculation may also rest on runs that weren't added for it."]}}